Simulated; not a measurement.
{"formula": "RbK2OsO4", "space_group": "I-4m2", "property": "refractive index and optical absorption", "method": {"name": "r²SCAN by independent particles, moved to HSE06's gap, without excitons, local fields, phonons or spin–orbit coupling", "program": "dft", "known_error": "We have no test on magnets, and in our tests on 54 other crystals with direct gaps over 1.2 eV, it missed the refractive index measured below the gap by 3% on average."}, "notes": ["Spin–orbit coupling, which is left out, may change the gap and this spectrum.", "The onsets share the error of HSE06's gap. In our one test on a magnet of a 4d or 5d metal HSE06's gap was about 2 eV wider than the measured one, and in 44 magnetic insulators of 3d metals it missed by 0.7 eV on average.", "The remaining notes are on the crystal's structure and ground state.", "The magnetic orders were compared without spin–orbit coupling, which is strong on Os, and can change which is lowest.", "r²SCAN can choose the wrong magnetic order, or give one to a crystal that really has none."], "caution": "Some of these results are doubtful; see the notes after them.", "structure": {"cell": {"a": 6.359, "c": 7.345}, "sites": [["Rb", "2a", 0, 0, 0], ["K", "2b", 0, 0, 0.5], ["K", "2c", 0, 0.5, 0.25], ["Os", "2d", 0, 0.5, 0.75], ["O", "8h", 0.2957, 0.7957, 0.25]], "relaxed_in": "r²SCAN", "starting_structure": "a calculated one from the Alexandria database"}, "values": {"refractive_index_at_long_wavelengths": 1.9, "electronic_permittivity": 3.62, "refractive_index_at_589_nm": 1.97, "refractive_index_at_589_nm_by_polarisation": {"across c": 2.09, "along c": 1.7}, "birefringence_at_long_wavelengths": 0.335, "birefringence_at_589_nm": 0.4, "abbe_number": null, "onset_of_direct_absorption_at_1_per_μm_eV": 2.79, "onset_above_band_gap_eV": 1.03, "onset_of_direct_absorption_at_10_per_μm_eV": 4.59, "direct_absorption_at_589_nm_per_μm": 0.08, "efficiency_of_an_ideal_solar_cell_0.5_μm_thick_by_direct_absorption_percent": 2.5}, "ground_state": {"method": "r²SCAN", "program": "dft", "energy_above_hull_meV_per_atom": 11, "magnetic_order": "antiferromagnetic", "kind_of_order_is_decided_in_this_method": false}, "notes_on_the_results": {"notes": ["Every transition is moved up by 1.36 eV, which makes the least direct gap 1.76 eV, as in HSE06. That is also its band gap.", "The transition across r²SCAN's least direct gap is forbidden or nearly so: its Kane energy 2|p|²/m is under 0.01 eV. The first transition at that point whose mean Kane energy is 1 eV or more lies 2.84 eV higher.", "Direct absorption that is under 1 per μm, but can still matter in a thick piece, begins at the least direct gap of 1.76 eV.", "Some polarisation reaches 1 per μm at 2.71 eV, and at 2.82 eV all of them do, a spread of 0.11 eV. By axis, it is first reached at 2.80 eV across c and 2.79 eV along c. In between, the strongest absorption falls back to 1.2 per μm, at 2.78 eV.", "Up to 9 eV, the mean ε₂, smoothed by 0.1 eV, has peaks of 0.14 at 2.8 eV, 9.1 at 5.0 eV, 5.6 at 6.2 eV and 2.9 at 7.3 eV.", "Light of 589 nm lies above the direct gap, so the index there is the real part of a complex one, which we haven't tested and which can change fast with the wavelength. The mean index rises by 0.0626 from 656 to 486 nm, for an Abbe number of 15.5, which doesn't count, since the crystal absorbs at or near those wavelengths.", "Sunlight (AM1.5G) offers 20.7 mA/cm² above the band gap of 1.76 eV, of which a film 500 nm thick on a mirror, with no reflection at its front, absorbs 1.9. With only the radiative loss of a perfect absorber with that gap, a film's efficiency would be 2.5%. That is as uncertain as the absorption near the edge.", "The shift exceeds the gap that it corrects, so the strength of the absorption near the edge is uncertain. Where that absorption is strong, the index is uncertain too, even at long wavelengths. In a magnet one shift for all transitions is crude, and those within an ion's own shell, which colour many such crystals, are missing. Its magnetic order, with its orbitals, has less symmetry than the given structure, and so adds to any difference between polarisations. Domains, or warmth, would average that part out. If p, d or f levels of Os form a band edge, spin–orbit coupling mixes them, which can brighten a weak or forbidden transition, though not one that parity forbids, and can shrink the spread between polarisations.", "The order of its spins splits polarisations that the given structure makes alike, so the spread of the onsets is unsure, and the birefringence may owe something to that order.", "HSE06 can hold up moments and open a false gap in a compound of a 4d or 5d metal that is really a metal, as many ruthenates and molybdates are.", "The remaining notes are on the crystal's structure and ground state.", "The magnetic order is undecided, since the lowest states are too close to rank with confidence.", "The gap depends on the order: in r²SCAN and on the same k-points, another state, with a net moment of 1.0 μB per formula unit, has a gap that is 0.09 eV narrower.", "A distortion to a lower symmetry strains the crystal by up to 0.9% and shifts atoms by up to 0.03 Å, which is averaged out in the structure that is given.", "Without a U, the gap in r²SCAN of a compound with moments on an open d shell can be several times too narrow."]}, "run_times": {"this_property": ["HSE06 single point with band energies (16 atoms, 32 k-points, bands at 1 k-point, spin-polarised): 28 s on 16 vCPUs (AMD EPYC).", "r²SCAN single point with independent-particle optics (16 atoms, 144 k-points, 72-point k-mesh for the optics, 136 bands, k·p interpolation between the k-points, spin-polarised): 36 s on 16 vCPUs (AMD EPYC).", "r²SCAN single point with independent-particle optics (16 atoms, 144 k-points, 1 k-point for the optics, 30 empty bands, spin-polarised): 41 s on 16 vCPUs (AMD EPYC).", "Together these used 28 vCPU-minutes."]}}